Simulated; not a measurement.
{"formula": "Eu2SiS4", "space_group": "P2_1/m", "property": "band gap and magnetic moments under pressure", "method": {"name": "r²SCAN, from cells of slightly less and more volume with the shape and atoms relaxed, at 0 K", "program": "dft", "known_error": "In our tests of r²SCAN on nine mostly stiff crystals without moments, the gap's dE/d ln V was on average 1.0 eV from the measured one and its dE/dP 7 meV per GPa, though a soft crystal's error per GPa can be many times that, and those tests say nothing of a magnet's slopes."}, "notes": ["The remaining notes are on the crystal's structure and ground state.", "r²SCAN can make the volume of a compound of divalent Eu 5% too small.", "r²SCAN puts europium's filled 4f states too high, so the real gap may be much wider than r²SCAN's.", "r²SCAN can choose the wrong magnetic order, or give one to a crystal that really has none."], "values": {"gap_slope_with_pressure_meV_per_GPa": -52.2, "gap_slope_with_log_volume_eV": 2.08, "least_direct_gap_slope_with_log_volume_eV": 1.85, "log_moment_slope_with_log_volume": 0.01, "hydrostatic_bulk_modulus_GPa": 40.0}, "structure": {"cell": {"a": 6.547, "b": 6.584, "c": 8.09, "beta": 108.09}, "sites": [["Eu", "2e", 0.2175, 0.25, 0.0503], ["Eu", "2e", 0.2713, 0.25, 0.5693], ["Si", "2e", 0.7762, 0.25, 0.2012], ["S", "2e", 0.5821, 0.25, 0.3685], ["S", "2e", 0.6067, 0.25, 0.9317], ["S", "4f", 0.009, -0.0003, 0.7391]], "relaxed_in": "r²SCAN", "starting_structure": "a measured one from the Crystallography Open Database"}, "ground_state": {"method": "r²SCAN", "program": "dft", "energy_above_hull_meV_per_atom": 0, "band_gap_eV": 0.28, "magnetic_order": "ferromagnetic"}, "notes_on_the_results": {"notes": ["With 1% less and more volume (steps of 0.01 in ln V), and the shape and atoms relaxed, in the same magnetic order, the pressure changes by +0.41 and −0.39 GPa, which is a bulk modulus of 40.0 GPa. Each 1% of volume changes a by 0.32%, b by 0.40% and c by 0.25%, and the angles too.", "The r²SCAN gap changes by −21 meV when squeezed and by +21 meV when stretched, so dE/d ln V is 2.08 eV and dE/dP is −52.2 meV per GPa.", "The least direct gap changes by −19 meV when squeezed and by +18 meV when stretched, so its dE/d ln V is 1.85 eV and its dE/dP is −46.2 meV per GPa.", "The integral of the spin density's size, which is 2.03 μB per atom, changes by −0.01% when squeezed and by +0.01% when stretched, so d ln m/d ln V is 0.01. The net moment doesn't change."]}, "run_times": {"this_property": ["r²SCAN relaxation in a fixed cell, 9 runs (14 atoms, 120 k-points, spin-polarised): from 19 s (1 step) to 61 s (5 steps) on 16 vCPUs (AMD EPYC), summing to 6.1 min.", "r²SCAN single point with band energies, 2 runs (14 atoms, 120 k-points, spin-polarised): 44 s (bands at 129 k-points) and 47 s (bands at 133 k-points) on 16 vCPUs (AMD EPYC).", "Together these used 2.0 vCPU-hours."]}}